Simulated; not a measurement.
{"material": "CuSn", "space_group": "P6_3/mmc (194)", "method": "Plane-wave PAW DFT in our DFT code, on a perfect, fully ordered crystal, which may really be disordered, or stable only at another pressure or temperature. The main method, r²SCAN, relaxed it at 0 K within its space group, and searched its primitive cell for a lower electronic or magnetic state. Its Fermi surface is in r²SCAN, PBEsol, LAK (the meta-GGA of Lebeda, Aschebrock and Kümmel), HSE06 and r²SCAN with spin–orbit coupling, all from that structure and any moments, with no further search. Spin–orbit coupling is left out unless it's named. The interpolated bands were cut into sheets at a row of energies, for a thermal mean at 295 K, and Chambers's formula was summed over the electrons' semiclassical orbits on them, without magnetic breakdown. Except in any section on phonons, the scattering isn't calculated. Every state is assumed to have either the same mean free path λ or the same relaxation time, whose size then cancels from the weak-field Hall coefficient. In r²SCAN with spin–orbit coupling the sheets are the program's coarser ones, since the run with the usual ones failed. The Hall tensors for assumed scattering in r²SCAN with spin–orbit coupling, at 295 K, and any bands' parts of them, come instead from further runs, in which our own code summed the weak-field limit of Chambers's formula over the sheets' triangles, with no orbits. Those sheets were cut at the usual accuracy, though in r²SCAN with spin–orbit coupling without the program's optional refinement.", "definitions": "The Hall tensor R is that of E = (R B) × J, and is negative for electrons. Its mean is a third of its trace. The Hall density is 1/|eR|, from that mean, and counts the carriers only for a single round pocket. ρλ is the resistivity times an equal path, and its mean is that of the mean conductivity. The Hall mobility is the size of the mean R over the mean resistivity, so in an anisotropic metal it mixes directions. It's left out where the anisotropy is extreme, or puts it above the mobility for every choice of axes. The ballistic conductance is per area of the named plane. x lies along a, y in the plane of a and b, and z at right angles to both.", "tests": "Our tests, as shares of a Hall tensor's largest component (or of 0.5e-10 m³/C, if that is more), for assumed scattering: in the main method, finer meshes and sheets moved about 4,000 metals' tensors at 0 K by a median 0.3%, about one in 100 by over 10%, and the worst by 56%. Our own sum over the triangles stands in for the orbits where the usual sheets failed, where ρλ differs over tenfold between directions, or where the tensors at 0 and 295 K lie very far apart. In PBEsol, VASP with BoltzTraP2 repeated 131 cells of up to 8 atoms within a median 2.5% for equal paths and 5% for equal times, though a tenth were over about 20% off, and the worst 73%. The finer settings moved the mean transverse magnetoresistance at 100 T nm by a median 0.3% of itself and up to 20%, where it's over 0.001%. HSE06's k-mesh is twice as coarse as the others', and neither it nor the phonons' meshes were tested.", "lab_check": "Our Hall coefficients missed their lab check, which was fixed beforehand for equal paths. In 15 nonmagnetic compounds at room temperature, two of them silicides and none an aluminide, the main method's differed from the measured ones by a median 59%, with one sign wrong, and 5 of 14 elements' signs were wrong too. For equal times the compounds' differed by 57%, with no sign wrong. With the phonons' own scattering they differed by 39%, with no sign wrong, in the 14 that gave a value. Most of the measurements are of films or were read off figures, and three doubtful ones were left out. Other studies of three of our worst misses, which we looked for only afterwards, differ from those used by up to tenfold and lie nearer to ours, so these figures may overstate our errors up to twofold.", "series": ["The Cu–Sn system: Hall coefficients", "Crystals in P6_3/mmc with 2 Sn and 2 X in the primitive cell: Hall coefficients"], "with_the_phonons'_scattering": {"method": "The linearised Boltzmann equation was solved at 295 K, at each functional's own 0 K lattice and without spin–orbit coupling, with harmonic phonons and their couplings from density-functional perturbation theory. It leaves out thermal expansion, anharmonicity, defects and all other scattering. The mean free path is ρλ over the resistivity, averaged over three axes.", "by_method": {"r²SCAN": {"Hall_coefficient_1e-10_m3_C": {"field along a": -0.251, "field along c": -0.794, "mean": -0.432}, "resistivity_uohm_cm": {"along a": 5.36, "along c": 7.14, "mean": 5.85}, "mean_free_path_nm": 15.6, "Hall_mobility_cm2_V_s": 7.4, "cell_lengths_A": [4.137, 4.137, 5.015]}, "PBEsol": {"Hall_coefficient_1e-10_m3_C": {"field along a": -0.37, "field along c": -0.866, "mean": -0.535}, "resistivity_uohm_cm": {"along a": 4.91, "along c": 6.58, "mean": 5.36}, "mean_free_path_nm": 16.6, "Hall_mobility_cm2_V_s": 10.0, "cell_lengths_A": [4.116, 4.116, 4.983]}, "RPBE": {"Hall_coefficient_1e-10_m3_C": {"field along a": -0.611, "field along c": -1.03, "mean": -0.75}, "resistivity_uohm_cm": {"along a": 6.4, "along c": 8.71, "mean": 7.02}, "mean_free_path_nm": 13.2, "Hall_mobility_cm2_V_s": 11.0, "cell_lengths_A": [4.24, 4.24, 5.14]}}, "the_resistivity's_lab_check": "This method missed its lab check. At room temperature the main method differed from the measured phonon-limited resistivities of 10 compounds by a factor of 1.6 on average (7 too low). Studies of one compound can differ by 70%. It differed from 16 less certain values, most of which include defects' resistance, by a factor of 1.9 on average (15 too low)."}, "Hall_coefficient_at_295_K_for_assumed_scattering_1e-10_m3_C": {"r²SCAN": {"equal_mean_free_paths": {"field along a": -0.4, "field along c": -0.969, "mean": -0.59}, "equal_relaxation_times": {"field along a": -0.273, "field along c": -0.627, "mean": -0.391}}, "PBEsol": {"equal_mean_free_paths": {"field along a": -0.466, "field along c": -0.98, "mean": -0.637}, "equal_relaxation_times": {"field along a": -0.479, "field along c": -0.768, "mean": -0.576}}, "LAK": {"equal_mean_free_paths": {"field along a": -0.201, "field along c": -0.833, "mean": -0.412}, "equal_relaxation_times": {"field along a": 0.016, "field along c": -0.392, "mean": -0.12}}, "HSE06": {"equal_mean_free_paths": {"field along a": -0.415, "field along c": -0.921, "mean": -0.584}, "equal_relaxation_times": {"field along a": -0.331, "field along c": -0.667, "mean": -0.443}}, "r²SCAN with spin–orbit coupling": {"equal_mean_free_paths": {"field along a": -0.417, "field along c": -0.966, "mean": -0.6}, "equal_relaxation_times": {"field along a": -0.329, "field along c": -0.675, "mean": -0.445}}}, "its_mean_for_equal_paths": {"sign": "All 5 methods with a value have it negative, though they share that assumption.", "range_across_methods_1e-10_m3_C": 0.225, "as_percent_of_their_mean_size": 40.0}, "from_that_mean": {"r²SCAN": {"sign": "as of electrons", "Hall_density_1e22_per_cm3": 10.6, "Hall_density_per_atom": 1.97, "Hall_mobility_for_each_nm_of_path_cm2_V_s": 0.641}, "PBEsol": {"sign": "as of electrons", "Hall_density_1e22_per_cm3": 9.8, "Hall_density_per_atom": 1.82, "Hall_mobility_for_each_nm_of_path_cm2_V_s": 0.708}, "LAK": {"sign": "as of electrons", "Hall_density_1e22_per_cm3": 15.1, "Hall_density_per_atom": 2.82, "Hall_mobility_for_each_nm_of_path_cm2_V_s": 0.431}, "HSE06": {"sign": "as of electrons", "Hall_density_1e22_per_cm3": 10.7, "Hall_density_per_atom": 1.99, "Hall_mobility_for_each_nm_of_path_cm2_V_s": 0.643}, "r²SCAN with spin–orbit coupling": {"sign": "as of electrons", "Hall_density_1e22_per_cm3": 10.4, "Hall_density_per_atom": 1.93, "Hall_mobility_for_each_nm_of_path_cm2_V_s": 0.648}}, "by_band_in_r²SCAN_for_equal_paths": {"about": "The bands near the Fermi level, upwards in energy, but for those with next to no part. Two that a screw axis sticks together on a face of the zone count as one.", "bands": [{"percent_of_the_conductivity": 20.0, "part_of_the_mean_Hall_coefficient_1e-10_m3_C": 0.803}, {"percent_of_the_conductivity": 80.0, "part_of_the_mean_Hall_coefficient_1e-10_m3_C": -1.39}]}, "magnetoresistance": {"about": "The rise of the resistivity in a field, in % and to no finer than 0.001, for equal paths. It depends only on the field times the path. A mean is over fields and currents along x, y and z. These values have no lab check.", "transverse_mean": {"r²SCAN": {"100 T nm": 1.1, "1000 T nm": 31.0}, "PBEsol": {"100 T nm": 1.1, "1000 T nm": 31.0}, "LAK": {"100 T nm": 0.99, "1000 T nm": 30.0}, "HSE06": {"100 T nm": 1.1, "1000 T nm": 31.0}, "r²SCAN with spin–orbit coupling": {"100 T nm": 1.4, "1000 T nm": 38.0}}, "longitudinal_mean": {"r²SCAN": {"100 T nm": 0.56, "1000 T nm": 15.0}, "PBEsol": {"100 T nm": 0.62, "1000 T nm": 15.0}, "LAK": {"100 T nm": 0.5, "1000 T nm": 14.0}, "HSE06": {"100 T nm": 0.56, "1000 T nm": 15.0}, "r²SCAN with spin–orbit coupling": {"100 T nm": 0.51, "1000 T nm": 13.0}}, "in_r²SCAN_at_100_T_nm": {"field along x": {"current along x": 0.53, "current along y": 0.97, "current along z": 1.1}, "field along y": {"current along x": 0.97, "current along y": 0.53, "current along z": 1.1}, "field along z": {"current along x": 1.1, "current along y": 1.1, "current along z": 0.63}}}, "Fermi_surface": {"r²SCAN": {"rho_lambda_1e-16_ohm_m2": {"along a": 8.75, "along c": 10.2, "mean": 9.19}, "mean_speed_1e5_m_s": 12.8, "ballistic_conductance_1e15_S_m2": {"(0001)": 0.808, "(10-10)": 0.843, "(11-20)": 0.845, "(10-11)": 0.815}}, "PBEsol": {"rho_lambda_1e-16_ohm_m2": {"along a": 8.53, "along c": 10.1, "mean": 9.0}, "mean_speed_1e5_m_s": 12.3, "ballistic_conductance_1e15_S_m2": {"(0001)": 0.821, "(10-10)": 0.862, "(11-20)": 0.866, "(10-11)": 0.833}}, "LAK": {"rho_lambda_1e-16_ohm_m2": {"along a": 9.12, "along c": 10.6, "mean": 9.56}, "mean_speed_1e5_m_s": 12.9, "ballistic_conductance_1e15_S_m2": {"(0001)": 0.779, "(10-10)": 0.81, "(11-20)": 0.809, "(10-11)": 0.783}}, "HSE06": {"rho_lambda_1e-16_ohm_m2": {"along a": 8.64, "along c": 10.1, "mean": 9.09}, "mean_speed_1e5_m_s": 14.6, "ballistic_conductance_1e15_S_m2": {"(0001)": 0.814, "(10-10)": 0.853, "(11-20)": 0.855, "(10-11)": 0.826}}, "r²SCAN with spin–orbit coupling": {"rho_lambda_1e-16_ohm_m2": {"along a": 8.81, "along c": 10.3, "mean": 9.26}, "mean_speed_1e5_m_s": 12.6, "ballistic_conductance_1e15_S_m2": {"(0001)": 0.8, "(10-10)": 0.836, "(11-20)": 0.838, "(10-11)": 0.809}}}, "at_0_K": {"Hall_coefficient_1e-10_m3_C": {"r²SCAN": {"equal_mean_free_paths": {"field along a": -0.403, "field along c": -0.971, "mean": -0.592}, "equal_relaxation_times": {"field along a": -0.273, "field along c": -0.627, "mean": -0.391}}}, "largest_change_of_a_component_with_finer_meshes_and_sheets_in_r²SCAN": {"equal_mean_free_paths": {"1e-10_m3_C": 0.001, "percent_of_the_largest_component": 0.1}, "equal_relaxation_times": {"1e-10_m3_C": 0.001, "percent_of_the_largest_component": 0.1}}}, "copper_calculated_likewise": {"Hall_coefficient_at_295_K_1e-10_m3_C": {"with_the_phonons'_scattering": {"r²SCAN": -0.399, "PBEsol": -0.389, "RPBE": -0.477}, "equal_mean_free_paths": {"r²SCAN": -0.357, "PBEsol": -0.358, "LAK": -0.35, "HSE06": -0.375}, "equal_relaxation_times": {"r²SCAN": -0.452, "PBEsol": -0.453, "LAK": -0.444, "HSE06": -0.472}}, "transverse_magnetoresistance_at_100_T_nm_percent": {"r²SCAN": 0.027, "PBEsol": 0.027, "LAK": 0.027, "HSE06": 0.028}}, "structure_in_r²SCAN": {"conventional_cell": {"lengths_A": [4.1367, 4.1367, 5.0155], "angles_deg": [90.0, 90.0, 120.0]}, "primitive_vectors_A": [[4.1367, 0.0, 0.0], [-2.0684, 3.5825, 0.0], [0.0, 0.0, 5.0155]], "fractional_sites": [["Cu", 0.0, 0.0, 0.0], ["Cu", 0.0, 0.0, 0.5], ["Sn", 0.3333, 0.6667, 0.25], ["Sn", 0.6667, 0.3333, 0.75]]}, "run_times": ["r²SCAN relaxation of the crystal, with a search for lower electronic states, in our DFT code (4 atoms): 132 s on 32 vCPUs (Intel Xeon).", "r²SCAN Fermi sheets at 295 K, with their orbits in a magnetic field, in our DFT code (4 atoms): 261 s on 16 vCPUs (Intel Xeon).", "r²SCAN Fermi sheets at 0 K, with their orbits in a magnetic field, in our DFT code, 2 runs (4 atoms): 35 to 56 s each on 16 vCPUs (Intel Xeon).", "PBEsol Fermi sheets at 295 K, with their orbits in a magnetic field, in our DFT code (4 atoms): 145 s on 16 vCPUs (AMD EPYC).", "LAK Fermi sheets at 295 K, with their orbits in a magnetic field, in our DFT code (4 atoms): 245 s on 16 vCPUs (Intel Xeon).", "HSE06 Fermi sheets at 295 K, with their orbits in a magnetic field, in our DFT code (4 atoms): 118 s on 16 vCPUs (AMD EPYC).", "r²SCAN with spin–orbit coupling Fermi sheets at 295 K, with their orbits in a magnetic field, in our DFT code, in which at least one calculation stopped for want of memory: 127 s on 16 vCPUs (Intel Xeon).", "r²SCAN with spin–orbit coupling Fermi sheets at 295 K, with their orbits in a magnetic field, in our DFT code (4 atoms): 55 s on 16 vCPUs (Intel Xeon).", "r²SCAN phonons and their Hall coefficient, in our DFT code (4 atoms): 682 s on 32 vCPUs (AMD EPYC).", "PBEsol relaxation of the crystal, with a search for lower electronic states, in our DFT code (4 atoms): 36 s on 32 vCPUs (Intel Xeon).", "PBEsol phonons and their Hall coefficient, in our DFT code (4 atoms): 782 s on 32 vCPUs (Intel Xeon).", "RPBE relaxation of the crystal, with a search for lower electronic states, in our DFT code (4 atoms): 55 s on 32 vCPUs (Intel Xeon).", "RPBE phonons and their Hall coefficient, in our DFT code (4 atoms): 450 s on 32 vCPUs (AMD EPYC).", "r²SCAN with spin–orbit coupling Fermi sheets at 295 K, for the sum over their triangles, in our DFT code (4 atoms): 59 s on 16 vCPUs (AMD EPYC)."]}